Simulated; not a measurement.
{"formula": "In0.5Gd1.5O3", "space_group": "Ia-3", "property": "random alloy", "of": {"alloy": "(In1-xGdx)2O3", "x": 0.75}, "method": {"name": "r²SCAN on a special quasirandom cell of 40 atoms, at 0 K and without the entropy of mixing; the gap is HSE06's without spin–orbit coupling, from that cell's highest filled level to its lowest empty one", "program": "The DFT code, and icet 4.0 for the arrangement"}, "notes": ["The gap is that of one small arrangement, whose outermost levels may lie on a few atoms, so it can differ in a larger cell.", "r²SCAN can choose the wrong magnetic order for an end member, or give one to a crystal that really has none.", "The cell holds only 4 In atoms, so it is a rough stand-in for a random alloy.", "The distances are means over each shared site's 6 nearest atoms.", "In is spread evenly over 2 kinds of site, though real atoms may prefer one."], "values": {"band_gap_eV": 4.35, "mixing_energy_meV_per_atom": 32.2, "interaction_parameter_eV_per_shared_site": 0.43, "formation_energy_eV_per_atom": -3.222, "net_spin_moment_μB_per_atom": 0.0, "mean_sizes_of_spin_moments_in_atomic_spheres_μB": {"Gd": 6.84}, "density_g_per_cm3": 7.51, "volume_Å3_per_atom": 15.09, "volume_above_vegards_law_percent": 0.2, "mean_nearest_neighbour_distances_Å": {"In–O": 2.23, "Gd–O": 2.32}}, "structure": {"cell": {"a": 10.647}, "sites": [[{"In": 0.25, "Gd": 0.75}, "8a", 0, 0, 0], [{"In": 0.25, "Gd": 0.75}, "24d", 0.2813, 0, 0.25], ["O", "48e", 0.0986, 0.1414, 0.6294]], "relaxed_in": "r²SCAN", "starting_structure": "one between the relaxed In2O3 and Gd2O3, both begun in the structure of In2O3, which is a measured one from the Crystallography Open Database"}, "ground_state": {"method": "r²SCAN", "program": "dft", "energy_above_hull_meV_per_atom": 35}, "notes_on_the_results": {"notes": ["The cell's spins were started in the ferrimagnetic order that was found for Gd2O3. No other start was tried, so a lower state may exist, and a real alloy's spins may be disordered. The mixing energy is taken from each end member's own lowest state, which for In2O3 has no moments.", "The structure is the supercell's average, in In2O3's symmetry, and the atoms lie up to 0.14 Å from its sites. A learned potential took the relaxation's first steps, and DFT finished it.", "The formation energy is relative to ferromagnetic hcp Gd, tetragonal In and O₂ molecules.", "Another structure of this formula, one from the Materials Project in space group R-3, lies 27 meV per atom below the crystal. That structure has a formation energy of −3.249 eV per atom and 15.1 Å³ per atom, and is listed with 20 atoms in its primitive cell. On its own mesh of k-points, that structure's gap is 3.9 eV in r²SCAN (a full calculation may find another magnetic order, and a gap that differs by about 1 eV)."], "on_the_method": {"known_error": "In our tests on crystals other than halides to which it gave 4 to 6 eV, HSE06 missed 14 measured band gaps by 0.4 eV on average, nearly always too narrow, and 28 edges of absorption by as much, either way."}}, "run_times": {"this_property": ["The learned potential PET-MAD, first guess at the structure, which DFT may not use (40 atoms): 16 s on 4 vCPUs (Intel Xeon).", "r²SCAN single point, 2 runs (40 atoms, spin-polarised): 43 s (3×3×3 k-mesh) and 53 s (16 k-points, light settings) on 4 vCPUs.", "r²SCAN single point (40 atoms, 5×5×5 k-mesh): 3 s on one H100 GPU.", "r²SCAN single point, 65 runs (spin-polarised): from 22 s (40 atoms, 3×3×3 k-mesh, light settings) to 10 min (40 atoms, 4×4×4 k-mesh) on 16 vCPUs, summing to 1.8 h.", "r²SCAN relaxation (40 atoms, 3×3×3 k-mesh, 6 steps): 6 s on one H100 GPU.", "r²SCAN relaxation, 4 runs (40 atoms, spin-polarised): from 91 s (3×3×3 k-mesh, 2 steps) to 7.9 min (3×3×3 k-mesh, 5 steps) on 16 vCPUs, summing to 15 min.", "r²SCAN single point with band energies (40 atoms, 3×3×3 k-mesh, bands at 25 k-points): 3 s on one H100 GPU.", "r²SCAN single point with band energies (40 atoms, 3×3×3 k-mesh, bands at 2 k-points): 14 s on 4 vCPUs (Intel Xeon 6975P-C).", "r²SCAN single point with band energies, 5 runs (40 atoms, 4×4×4 k-mesh, spin-polarised): from 3.6 min (bands at 22 k-points) to 11 min (bands at 81 k-points) on 16 vCPUs, summing to 33 min.", "The learned potential PET-OMat, first guess at the structure, which DFT may not use (40 atoms): 8 s on 4 vCPUs (Intel Xeon).", "The learned potential PET-OMat, relaxations of the shaken end members, with the choice of their supercell (40 atoms): 20 s on 4 vCPUs (Intel Xeon).", "icet and the learned potential PET-OMat, search for a special quasirandom structure, and its relaxation to start DFT from (40 atoms): 29 s on 4 vCPUs (Intel Xeon).", "HSE06 single point with band energies (40 atoms, 2×2×2 k-mesh, bands at 1 k-point, spin-polarised): 6.8 min on 32 vCPUs (AMD EPYC).", "Together these used 45 vCPU-hours and 11 s of an H100.", "Its runs, timed or not, include those on its pure end members."]}}